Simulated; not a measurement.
{"formula": "Na5Co2S4Br", "space_group": "I4mm", "property": "electric field gradients and quadrupole couplings", "method": {"name": "r²SCAN", "program": "dft", "known_error": "In our tests on 74 crystals, none a known magnet or with a U, 83 quadrupole couplings lay typically 10% from the measured ones, but small ones can be far off, and in four salts with nearly degenerate d orbitals Fe's Mössbauer splittings were mostly 1.6 to 3 times too large."}, "notes": ["The gradients are for atoms at rest. Vzz is the tensor's principal value of largest size. A coupling is the size of eQVzz/h, for the isotope's tabulated quadrupole moment Q (Stone, IAEA, INDC(NDS)-0833, 2021). A site's number counts its element's sites in the structure's order.", "The gradients are those of the magnetic state, whose order, uneven filling of the orbitals or slight distortion can give a site a gradient or an asymmetry that the structure's symmetry forbids. Where it makes a site's atoms differ, the largest is given. An NQR line leaves out the hyperfine field of that order, which would split it.", "The remaining notes are on the crystal's structure and ground state.", "r²SCAN can choose the wrong magnetic order, or give one to a crystal that really has none."], "caution": "The crystal's structure or ground state is in some doubt; see the notes after the results.", "structure": {"cell": {"a": 9.079, "c": 6.223}, "sites": [["Na", "2a", 0, 0, 0], ["Na", "8c", 0.2156, 0.2156, 0.3616], ["Co", "4b", 0, 0.5, 0.3076], ["S", "8d", 0.3113, 0, 0.0577], ["Br", "2a", 0, 0, 0.5333]], "relaxed_in": "r²SCAN", "starting_structure": "a calculated one from the Open Quantum Materials Database"}, "values": {"sites": {"Na1": {"Vzz_1e21_V_per_m2": 0.82, "asymmetry": 0.0, "isotope": "23Na", "quadrupole_coupling_size_MHz": 2.07, "highest_NQR_line_MHz": 1.03}, "Na2": {"Vzz_1e21_V_per_m2": 1.23, "asymmetry": 0.13, "isotope": "23Na", "quadrupole_coupling_size_MHz": 3.1, "highest_NQR_line_MHz": 1.55}, "Co": {"Vzz_1e21_V_per_m2": -2.79, "asymmetry": 0.26, "isotope": "59Co", "quadrupole_coupling_size_MHz": 28.4, "highest_NQR_line_MHz": 6.04}, "S": {"Vzz_1e21_V_per_m2": -3.19, "asymmetry": 0.55, "isotope": "33S", "quadrupole_coupling_size_MHz": 5.36, "highest_NQR_line_MHz": 2.81}, "Br": {"Vzz_1e21_V_per_m2": -1.5, "asymmetry": 0.0, "Vzz_axis": "along c (towards a neighbouring Na)", "isotope": "79Br", "quadrupole_coupling_size_MHz": 11.2, "highest_NQR_line_MHz": 5.58}}}, "ground_state": {"method": "r²SCAN", "program": "dft", "energy_above_hull_meV_per_atom": 0, "magnetic_order": "antiferromagnetic"}, "notes_on_the_results": {"notes": ["By Löwdin's projections, Br's p orbital along the axis of Vzz holds 1.91 electrons, and the two across it 1.91 each on average. These counts move charge from anions to cations, so they compare only between sites with like neighbours, and to about 0.03 electron. In our tests an imbalance of under 0.2 electron followed the gradient poorly.", "The remaining notes are on the crystal's structure and ground state.", "Without a U, the gap in r²SCAN of a compound with moments on an open d shell can be several times too narrow."]}, "run_times": {"this_property": ["r²SCAN single point with electric field gradients (12 atoms, 160 k-points, spin-polarised): 26 s on 16 vCPUs (AMD EPYC).", "r²SCAN single point (12 atoms, 160 k-points, spin-polarised): 39 s on 16 vCPUs (AMD EPYC).", "Together these used 17 vCPU-minutes."]}}